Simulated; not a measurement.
{"formula": "C5H12N2O", "space_group": "C2/c", "property": "electric field gradients and quadrupole couplings", "method": {"name": "r²SCAN+rVV10", "program": "dft", "known_error": "In our tests on 74 crystals, 83 quadrupole couplings of various elements lay typically 10% from the measured ones, and within 25% four times in five, though small ones can be far off."}, "notes": ["The gradients are for atoms at rest. Vzz is the tensor's principal value of largest size. A coupling is the size of eQVzz/h, for the isotope's tabulated quadrupole moment Q (Stone, IAEA, INDC(NDS)-0833, 2021). A site's number counts its element's sites in the structure's order.", "Our tests had no ²H, and no ¹⁴N in a molecule. Where water or a CH₃, NH₃ or NH₄ group turns, a measured coupling is an average, and can be far smaller.", "The remaining notes are on the crystal's structure and ground state.", "In a crystal of molecules, the gap in r²SCAN+rVV10 was typically 35 to 45% narrower than by G₀W₀ in our tests."], "structure": {"cell": {"a": 10.141, "b": 6.186, "c": 9.6, "beta": 95.9}, "sites": [["C", "4e", 0, 0.0165, 0.25], ["C", "8f", 0.0503, 0.3068, 0.6092], ["C", "8f", 0.1902, 0.0133, 0.1158], ["H", "8f", 0.0445, 0.3639, 0.8628], ["H", "8f", 0.0434, 0.2863, 0.4954], ["H", "8f", 0.1244, 0.4308, 0.6404], ["H", "8f", 0.1637, 0.0472, 0.0042], ["H", "8f", 0.2109, 0.1656, 0.1703], ["H", "8f", 0.2208, 0.4121, 0.3742], ["O", "4e", 0, 0.2169, 0.25], ["N", "8f", 0.0848, 0.1004, 0.6762]], "relaxed_in": "r²SCAN+rVV10", "starting_structure": "a measured one from the Crystallography Open Database"}, "values": {"sites": {"C1": {"Vzz_1e21_V_per_m2": 2.24, "asymmetry": 0.48}, "C2": {"Vzz_1e21_V_per_m2": 3.2, "asymmetry": 0.15}, "C3": {"Vzz_1e21_V_per_m2": 2.87, "asymmetry": 0.2}, "H1": {"Vzz_1e21_V_per_m2": 2.84, "asymmetry": 0.08, "isotope": "2H", "quadrupole_coupling_size_MHz": 0.196, "highest_NQR_line_MHz": 0.151}, "H2": {"Vzz_1e21_V_per_m2": 2.56, "asymmetry": 0.08, "isotope": "2H", "quadrupole_coupling_size_MHz": 0.177, "highest_NQR_line_MHz": 0.136}, "H3": {"Vzz_1e21_V_per_m2": 2.73, "asymmetry": 0.08, "isotope": "2H", "quadrupole_coupling_size_MHz": 0.189, "highest_NQR_line_MHz": 0.145}, "H4": {"Vzz_1e21_V_per_m2": 2.68, "asymmetry": 0.07, "isotope": "2H", "quadrupole_coupling_size_MHz": 0.185, "highest_NQR_line_MHz": 0.142}, "H5": {"Vzz_1e21_V_per_m2": 2.79, "asymmetry": 0.06, "isotope": "2H", "quadrupole_coupling_size_MHz": 0.193, "highest_NQR_line_MHz": 0.148}, "H6": {"Vzz_1e21_V_per_m2": 2.66, "asymmetry": 0.08, "isotope": "2H", "quadrupole_coupling_size_MHz": 0.184, "highest_NQR_line_MHz": 0.142}, "O": {"Vzz_1e21_V_per_m2": -13.7, "asymmetry": 0.54, "isotope": "17O", "quadrupole_coupling_size_MHz": 8.49, "highest_NQR_line_MHz": 2.42}, "N": {"Vzz_1e21_V_per_m2": -10.8, "asymmetry": 0.03, "Vzz_axis": "at 81° to its shortest bond (to C)", "isotope": "14N", "quadrupole_coupling_size_MHz": 5.33, "highest_NQR_line_MHz": 4.04}}}, "ground_state": {"method": "r²SCAN+rVV10", "program": "dft", "energy_above_hull_meV_per_atom": 126, "magnetic_order": "none"}, "notes_on_the_results": {"notes": ["Among the atoms of N, Vzz lies along 2 different directions.", "By Löwdin's projections, N's p orbital along the axis of Vzz holds 1.65 electrons, and the two across it 1.16 each on average. These counts move charge from anions to cations, so they compare only between sites with like neighbours, and to about 0.03 electron. In our tests such counts followed large changes of a gradient, but not always those of about 10%.", "The remaining notes are on the crystal's structure and ground state.", "Its volume ends 10% smaller than in the measured structure from which it began. The calculation leaves out thermal and zero-point expansion.", "Another structure of this formula, a measured one (COD 1100992) in space group P2_1/c, made of separate C₅H₁₂ON₂ molecules whose atoms are bonded differently, lies 73 meV per atom below the crystal."]}, "run_times": {"this_property": ["r²SCAN+rVV10 single point with electric field gradients (40 atoms, 128 k-points): 9 s on 16 vCPUs (AMD EPYC).", "r²SCAN+rVV10 single point (40 atoms, 128 k-points): 11 s on 16 vCPUs (AMD EPYC).", "Together these used 5.3 vCPU-minutes."]}}